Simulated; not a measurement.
{"formula": "SrCaPb", "space_group": "Pnma", "property": "refractive index and optical absorption", "method": {"name": "r²SCAN by independent particles, moved to HSE06's gap, without excitons, local fields, phonons or spin–orbit coupling", "program": "dft", "known_error": "In our tests on 54 crystals with direct gaps over 1.2 eV, it missed the refractive index measured below the gap by 3% on average, while Abbe numbers were about a quarter too high, and absorption near the edge was often only half the measured."}, "notes": ["If p, d or f levels of Pb form a band edge, spin–orbit coupling mixes them, which can brighten a weak or forbidden transition, though not one that parity forbids, and can shrink the spread between polarisations.", "The onsets share the error of HSE06's gap. In our tests on 56 compounds of Tl, Pb or Bi, HSE06 without spin–orbit coupling missed the measured gap by 0.5 eV on average, and was usually too wide.", "The remaining notes are on the crystal's structure and ground state.", "Without spin–orbit coupling, the gap in r²SCAN of a compound of Pb, Bi or Po can be far wider than the real one, as it is in PbTe and Bi₂Te₃.", "With spin–orbit coupling a gap in r²SCAN is usually too narrow, so it needn't be nearer the real one than the gap without."], "caution": "Some of these results are doubtful; see the notes after them.", "values": {"refractive_index_at_long_wavelengths": 3.84, "electronic_permittivity": 14.8, "refractive_index_at_589_nm": 3.74, "refractive_index_at_589_nm_by_polarisation": {"along a": 3.64, "along b": 3.46, "along c": 4.14}, "birefringence_at_long_wavelengths": 0.075, "birefringence_at_589_nm": 0.68, "abbe_number": null, "onset_of_direct_absorption_at_1_per_μm_eV": 0.91, "onset_above_band_gap_eV": 0.27, "onset_of_direct_absorption_at_10_per_μm_eV": 1.45, "direct_absorption_at_589_nm_per_μm": 71, "efficiency_of_an_ideal_solar_cell_0.5_μm_thick_by_direct_absorption_percent": 17.5}, "structure": {"cell": {"a": 8.515, "b": 5.21, "c": 9.663}, "sites": [["Sr", "4c", 0.0209, 0.25, 0.1819], ["Ca", "4c", 0.1487, 0.25, 0.5715], ["Pb", "4c", 0.2648, 0.25, 0.8919]], "relaxed_in": "r²SCAN", "starting_structure": "a measured one from the Crystallography Open Database"}, "ground_state": {"method": "r²SCAN", "program": "dft", "energy_above_hull_meV_per_atom": 0, "magnetic_order": "none"}, "notes_on_the_results": {"notes": ["Every transition is moved up by 0.05 eV, which makes the least direct gap 0.64 eV, as in HSE06. That is also its band gap.", "The transition across r²SCAN's least direct gap, at Γ, is forbidden or nearly so: its Kane energy 2|p|²/m is under 0.01 eV. The first transition at that point whose mean Kane energy is 1 eV or more lies 0.27 eV higher.", "Some polarisation reaches 1 per μm at 0.89 eV, and at 1.35 eV all of them do, a spread of 0.46 eV. By axis, it is first reached at 0.96 eV along a, 0.89 eV along b and 1.35 eV along c.", "Up to 8 eV, the mean ε₂, smoothed, has a peak of 29 at 1.9 eV.", "Light of 589 nm lies above the direct gap, so the index there is the real part of a complex one, which we haven't tested and which can change fast with the wavelength. The mean index doesn't rise from 656 nm to 486, where it is 5.08 and 2.54, so it has no Abbe number.", "Sunlight (AM1.5G) offers 61.1 mA/cm² above the band gap of 0.64 eV, of which a film 500 nm thick on a mirror, with no reflection at its front, absorbs 52.2. With only the radiative loss of a perfect absorber with that gap, a film's efficiency would be 17.5%.", "Spin–orbit coupling, which is left out, narrows the least direct gap by 0.21 eV, and may move the onsets by as much. A solar cell's efficiency could be far from this one."]}, "run_times": {"this_property": ["HSE06 single point with band energies (12 atoms, 54 k-points, bands at 8 k-points): 38 s on 32 vCPUs (AMD EPYC).", "r²SCAN single point with independent-particle optics, 2 runs (12 atoms, 90 k-points): 34 s (1 k-point for the optics, 61 empty bands) and 12 min (113 empty bands) on 4 vCPUs (AMD EPYC).", "Together these used 70 vCPU-minutes."]}}